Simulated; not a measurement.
{"material": "amorphous Ge₃₀Te₃₈Se₃₂", "nominal_atomic_percent": {"Ge": 30.0, "Se": 32.0, "Te": 38.0}, "how_its_cells_were_made": "A learned potential (a NEP) cooled 6 melts of about 100 atoms (starting temperature 1200 K) at 0.7 K/ps, under 0.3 GPa, and another, PET-MAD, annealed them. VASP, in r²SCAN+rVV10 without spin, then relaxed each glass's atoms and volume at 0 K. The melts were cooled under a load, which was chosen to bring six trial glasses near their measured densities. So fast a quench leaves more disorder than a real glass has, and the composition may really crystallise or unmix.", "cell": "Number 4 of 6. One cell's values scatter about the glass's.", "atoms_in_the_cell": {"Ge": 30, "Se": 32, "Te": 38}, "structure": {"method": "A learned potential's quench, last relaxed in r²SCAN+rVV10 by our DFT code.", "cubic_cell_side_angstrom": 14.812, "positions_angstrom": {"Ge": [[14.79, 11.37, 1.4], [14.79, 7.79, 5.07], [11.44, 3.11, 11.46], [4.75, 13.45, 12.46], [5.36, 3.58, 1.9], [6.61, 11.32, 3.01], [4.39, 4.78, 10.31], [13.17, 14.43, 14.61], [8.55, 9.61, 8.52], [11.02, 1.54, 1.93], [1.05, 3.64, 1.78], [11.82, 10.81, 0.41], [5.29, 13.31, 5.02], [2.64, 4.24, 13.54], [5.89, 6.02, 2.46], [2.75, 11.97, 9.81], [9.78, 4.5, 1.61], [12.23, 14.6, 11.05], [0.46, 10.2, 7.73], [6.14, 6.87, 8.83], [12.26, 5.43, 13.17], [3.39, 11.16, 0.28], [12.62, 7.71, 1.69], [7.24, 4.18, 5.29], [8.15, 13.27, 7.83], [13.83, 0.26, 7.18], [3.13, 7.1, 0.12], [11.24, 14.65, 5.4], [1.67, 6.9, 8.24], [9.01, 8.25, 2.02]], "Se": [[4.82, 11.0, 4.53], [7.26, 13.53, 3.67], [12.26, 5.2, 0.71], [2.24, 3.92, 11.26], [14.63, 8.22, 8.85], [7.29, 2.92, 3.31], [2.78, 10.9, 7.68], [2.87, 13.19, 13.94], [9.22, 11.34, 6.99], [14.15, 14.27, 12.45], [12.68, 13.09, 6.58], [0.03, 13.73, 1.33], [10.6, 1.03, 12.22], [11.19, 3.39, 3.42], [2.18, 7.28, 5.95], [4.88, 11.67, 10.85], [1.1, 5.77, 14.66], [13.52, 1.19, 9.46], [13.6, 3.66, 12.25], [12.76, 1.69, 5.62], [8.5, 13.41, 10.22], [10.1, 4.87, 12.29], [13.08, 7.41, 12.11], [0.04, 7.26, 2.78], [14.42, 10.13, 5.51], [7.38, 6.99, 0.82], [8.42, 9.93, 3.61], [4.63, 5.56, 13.86], [13.01, 1.82, 0.6], [6.52, 8.95, 7.6], [2.15, 10.93, 2.31], [9.32, 2.2, 0.5]], "Te": [[2.38, 2.07, 0.04], [10.61, 7.99, 8.62], [3.54, 3.8, 7.9], [2.99, 9.2, 13.38], [10.73, 7.09, 3.6], [4.54, 0.95, 11.21], [7.2, 2.36, 9.64], [6.9, 13.92, 13.84], [3.14, 4.17, 3.6], [3.62, 7.45, 9.89], [10.91, 13.13, 14.44], [6.0, 10.9, 0.49], [8.91, 4.61, 8.86], [3.78, 7.59, 2.55], [0.54, 4.56, 8.74], [12.88, 6.23, 6.01], [10.88, 8.55, 11.42], [6.88, 1.73, 12.68], [4.22, 0.1, 3.23], [1.97, 1.6, 3.87], [14.76, 4.25, 6.08], [0.89, 10.95, 11.27], [10.9, 12.51, 10.18], [9.7, 4.09, 6.15], [9.8, 9.34, 14.56], [7.97, 10.08, 11.06], [12.71, 10.64, 2.88], [10.86, 13.93, 2.93], [11.37, 3.0, 8.88], [5.51, 13.48, 7.62], [6.56, 6.63, 4.91], [9.07, 0.55, 6.67], [5.9, 2.58, 6.94], [14.02, 11.88, 9.29], [1.66, 0.44, 7.14], [14.06, 10.02, 14.13], [2.0, 14.52, 9.8], [7.01, 7.51, 11.33]]}}, "density": {"method": "The volume that VASP's r²SCAN+rVV10 gave after the learned potential's quench.", "known_error": "It was about 4% under the measured density in 32 chalcogenide glasses and films.", "g_per_cm3": 4.88}, "thermal_conductivity": {"method": "Calculated by the harmonic theory of Allen and Feldman, in r²SCAN+rVV10 without spin, by our plane-wave PAW DFT code. That relaxed the cell's atoms again at its volume, to 0.003 eV/Å, and found its force constants by perturbation theory, at 300 eV and Γ. They were interpolated to 4×4×4 wavevectors, with the long-ranged forces of the Born charges. A mode's diffusivity sums its couplings to the others by the heat flux, and we gave that sum's delta function a Gaussian's standard deviation of 0.33 meV, which is four spacings of the lower half of the modes. The modes have Bose–Einstein statistics, and the structure is frozen at every temperature. Anharmonicity, the long free paths of sound waves, any electrons' heat and a film's interfaces are left out.", "known_error": "It usually reads low, and it failed its check on changes. For about 35 chalcogenide glasses and films at room temperature, it gave a median of about 0.75 of the measured value, and 0.6 to 1.15 for eight in ten. Most bulk selenides read about 0.7, as did Ge₂Sb₂Te₅, the best-measured film, while one laboratory's films and two Te-rich glasses mostly read high. It followed the changes among bulk Ge–Ga–Se glasses, but among like tellurides it did worse than assuming none. Other temperatures are unchecked, and many such glasses soften or crystallise below 600 K.", "at_300_k_w_per_m_k": 0.142, "along_x_y_and_z_at_300_k_w_per_m_k": [0.116, 0.149, 0.16], "by_temperature_w_per_m_k": {"100 K": 0.131, "150 K": 0.137, "200 K": 0.14, "250 K": 0.141, "300 K": 0.142, "400 K": 0.143, "500 K": 0.143, "600 K": 0.143}}, "dielectric_response": {"method": "Perturbation theory in r²SCAN+rVV10 by our DFT code, on one shifted k-point, with the ions' part from the harmonic modes at Γ. One soft mode can dominate that part in a cell.", "known_error": "These weren't checked against measurements, and defect levels in a quenched cell's gap can inflate them. In 99 chalcogenide cells the electronic constant was a median 6% above that of a method in VASP, and the static one 9%. In this cell, the program warned that the k-points may be too few for this response.", "electronic_dielectric_constant": 10.6, "static_dielectric_constant": 18.8, "mean_born_charges_e": {"Ge": 2.33, "Se": -1.65, "Te": -0.45}}, "run_times": ["r²SCAN+rVV10 relaxation, perturbation theory with a field and Allen–Feldman sums in our DFT code (100 atoms): 2,877 s on 16 vCPUs (AMD EPYC)."]}